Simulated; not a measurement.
{"conductor": "CuAl2 (θ phase)", "boundary": "(312) twin boundary", "disorientation_deg": 84, "series": ["The resistance of grain boundaries in CuAl2 (θ phase): twins by 180° about the boundary's normal", "The resistance of the (312) twin boundary in θ phase conductors"], "method": "Landauer transmission at zero bias between two semi-infinite perfect crystals, from plane-wave PAW DFT in our DFT code, in r²SCAN, PBEsol and LAK (the meta-GGA of Lebeda, Aschebrock and Kümmel), all on one structure. The junction's potential comes from a slab of 194 atoms, with about 15 Å or more of each crystal, k-points that span 38 Å or more, a Gaussian smearing of 0.1 eV and no search for lower electronic states. The program then solved that slab again with Fermi–Dirac occupations at 300 K, on k-points that it chose for an error of 1% in the resistance (106 inequivalent ones in r²SCAN, where the table of runs counts the first run's). Each crystal's potential comes from a bulk run of its own. The plane waves fade out smoothly around 450 eV in r²SCAN, 360 eV in PBEsol and 570 eV in LAK. The conductance per area, G, is averaged over the electrons' energies at 300 K, with the atoms at rest, and is summed over 894 inequivalent k-points in r²SCAN, which the program refined. With G₁ and G₂ the perfect crystals' ballistic conductances, the specific resistance is 1/G − (1/G₁ + 1/G₂)/2, a formula that takes the arriving electrons' directions to be randomised. 1 fΩ m² is 10⁻¹⁵ Ω m².", "structure_found_by": "The clean boundary is flat, ordered and at 0 K. 7,048 trials on interatomic potentials, ranked by the learned potential PET-MAD, proposed its forms, at the crystal's own composition. r²SCAN relaxed the best in a periodic bicrystal, whose boundaries are about 12 Å apart, and this is the lowest that ended soundly, or the simplest that ties with it. It was then set between two perfect crystals at r²SCAN's lattice, which were held at the offset of that bicrystal's grains, and r²SCAN relaxed the 18 Å between them again, in a slab with about 7 Å or more of each.", "tests": "On 15 ordered grain boundaries in 11 conductors, 25 Å of each crystal in the slab changed the resistance by at most 0.5%. Relaxing a region about 10 Å thicker around each of those boundaries changed its resistance by at most 2%. As a second code, SIESTA with TBtrans repeated 200 of our smaller ordered boundaries in PBEsol, on the same structures and by the same formula. Of those, 95 had a guest, and 183 were drawn at random. It gave no result on 2 more. Our DFT code's whole resistance differed from SIESTA's by a median 1.3%, and by at most 20%.", "lab_check": "We found no usable measurement of the resistance of a boundary or fault in such a compound. On elemental metals' clean boundaries this method missed its lab check, as in earlier studies, since real polycrystals resisted up to several times as much.", "doubts": ["Some of these results are doubtful; see the notes after them."], "results": {"r²SCAN": {"specific_resistance_fOhm_m2": 0.769, "conductance_per_fOhm_m2": 0.5518, "perfect_crystal's_ballistic_conductance_per_fOhm_m2": 0.959, "percent_of_channels_reflected": 42.5, "program's_estimate_of_the_k_sum's_error_in_the_conductance_percent": 0.7}, "PBEsol": {"specific_resistance_fOhm_m2": 0.711, "conductance_per_fOhm_m2": 0.5822, "perfect_crystal's_ballistic_conductance_per_fOhm_m2": 0.994, "percent_of_channels_reflected": 41.4, "program's_estimate_of_the_k_sum's_error_in_the_conductance_percent": 0.7}, "LAK": {"specific_resistance_fOhm_m2": 0.797, "conductance_per_fOhm_m2": 0.5372, "perfect_crystal's_ballistic_conductance_per_fOhm_m2": 0.939, "percent_of_channels_reflected": 42.8, "program's_estimate_of_the_k_sum's_error_in_the_conductance_percent": 0.7}}, "range_across_methods_as_percent_of_their_mean": 11.3, "resistivity_that_one_such_boundary_across_a_line_every_10_nm_would_add_uOhm_cm": {"r²SCAN": 7.69, "PBEsol": 7.11, "LAK": 7.97}, "copper_calculated_likewise": {"boundary": "Σ5 (210)[001] symmetric tilt boundary", "specific_resistance_fOhm_m2": {"r²SCAN": 0.142, "PBEsol": 0.14, "LAK": 0.146}, "this_boundary's_over_that": {"r²SCAN": 5.4, "PBEsol": 5.1, "LAK": 5.5}}, "the_boundary": {"about": "In r²SCAN, for the clean boundary in the periodic bicrystal. A bond joins unlike atoms within 3.2 Å. An atom is disturbed if its neighbours lie, as a root mean square, over a tenth of the shortest bond from their places in either grain.", "lattice_constants_A": [6.001, 6.001, 4.8], "energy_J_m2": 0.327, "excess_volume_A3_per_A2": -0.02, "repeat's_area_A2": 58.1, "the_boundary's_plane_is": "a glide plane", "disturbed_atoms_per_nm2": 41.3, "net_bonds_missing_per_nm2": 6.9, "shortest_distances_A": {"bicrystal": {"Al–Al": 2.64, "Al–Cu": 2.43, "Cu–Cu": 2.39}, "bulk": {"Al–Al": 2.7, "Al–Cu": 2.56, "Cu–Cu": 2.4}}}, "its_electrons": {"method": "r²SCAN", "percent_reflected_at_0.15_eV_below_the_Fermi_level_at_it_and_0.15_eV_above": [42, 42, 43]}, "structure": {"repeat_in_the_plane_A": [[4.8752, 0.0, 0.0], [-0.1498, 11.9103, 0.0]], "lower_crystal": {"fills_the_heights_below_A": 2.728, "vectors_A": [[-4.8752, 0.0, 0.0], [0.1498, -11.9103, 0.0], [1.1814, 4.4896, 1.4886]], "atoms_A": [["Cu", 2.325, 8.933, 5.942], ["Cu", 1.144, 7.467, 7.431], ["Al", 1.069, 12.873, 6.89], ["Al", 3.582, 8.016, 7.971], ["Al", 3.586, 10.911, 6.957], ["Al", 1.064, 9.978, 7.905]]}, "atoms_between_A": [["Cu", 2.322, 5.896, 2.958], ["Cu", 4.685, 11.867, 2.957], ["Al", 2.243, 8.411, 3.43], ["Al", 4.757, 6.443, 3.514], ["Al", 3.577, 3.885, 3.924], ["Al", 1.225, 1.922, 3.989], ["Cu", 3.501, 10.399, 4.439], ["Cu", 1.145, 4.432, 4.466], ["Al", 3.578, 0.995, 4.93], ["Al", 1.063, 10.951, 4.981], ["Al", 4.758, 8.399, 5.386], ["Al", 2.407, 6.419, 5.453], ["Cu", 2.318, 8.925, 5.918], ["Cu", -0.041, 2.967, 5.955], ["Al", 4.752, 5.482, 6.404], ["Al", 2.396, 3.517, 6.501], ["Al", 1.222, 0.956, 6.882], ["Al", 3.579, 10.906, 6.935], ["Cu", 1.137, 7.463, 7.412], ["Cu", 3.647, 1.514, 7.45], ["Al", 1.056, 9.974, 7.884], ["Al", 3.576, 7.996, 7.918], ["Al", 2.378, 5.431, 8.378], ["Al", 0.022, 3.477, 8.481], ["Cu", -0.065, 5.987, 8.896], ["Cu", 2.478, 0.007, 8.904], ["Al", 0.057, 0.56, 9.427], ["Al", 2.355, 2.479, 9.53], ["Al", 3.563, 9.863, 9.815], ["Al", 1.141, 7.972, 9.89], ["Cu", 3.566, 4.497, 10.432], ["Cu", 1.074, 10.495, 10.426], ["Al", 3.57, 6.964, 10.862], ["Al", 1.177, 5.03, 10.881], ["Al", 4.802, 2.596, 11.313], ["Al", 2.861, 0.191, 11.38], ["Cu", 2.346, 8.905, 11.868], ["Cu", -0.091, 8.905, 11.902], ["Al", 0.424, 0.191, 12.389], ["Al", 2.364, 2.596, 12.456], ["Al", 3.615, 5.03, 12.888], ["Al", 1.132, 6.964, 12.907], ["Cu", 3.511, 10.495, 13.343], ["Cu", 1.129, 4.497, 13.338], ["Al", 3.578, 7.972, 13.879], ["Al", 1.125, 9.863, 13.955], ["Al", 4.792, 2.479, 14.239], ["Al", 2.495, 0.56, 14.342], ["Cu", 0.041, 0.007, 14.866], ["Cu", 2.373, 5.987, 14.873], ["Al", 2.459, 3.477, 15.289], ["Al", -0.059, 5.431, 15.391], ["Al", 1.138, 7.996, 15.851], ["Al", 3.493, 9.974, 15.885], ["Cu", 1.209, 1.514, 16.319], ["Cu", 3.574, 7.463, 16.357], ["Al", 1.142, 10.906, 16.834], ["Al", 3.66, 0.956, 16.887], ["Al", -0.042, 3.517, 17.268], ["Al", 2.315, 5.482, 17.365], ["Cu", 2.396, 2.967, 17.814], ["Cu", 4.756, 8.925, 17.852], ["Al", -0.031, 6.419, 18.316], ["Al", 2.32, 8.399, 18.383], ["Al", 3.501, 10.951, 18.788], ["Al", 1.14, 0.995, 18.839], ["Cu", 3.583, 4.432, 19.303], ["Cu", 1.064, 10.399, 19.331], ["Al", 3.662, 1.922, 19.781], ["Al", 1.139, 3.885, 19.845], ["Al", 2.319, 6.443, 20.256], ["Al", 4.681, 8.411, 20.34], ["Cu", 2.247, 11.867, 20.813], ["Cu", 4.759, 5.896, 20.811]], "upper_crystal": {"fills_the_heights_above_A": 21.041, "vectors_A": [[4.8752, 0.0, 0.0], [-0.1498, 11.9103, 0.0], [-1.1814, -4.4896, 1.4886]], "atoms_A": [["Cu", 2.4, 2.978, 17.827], ["Cu", 3.582, 4.443, 19.316], ["Al", 3.656, -0.963, 18.775], ["Al", 1.144, 3.894, 19.856], ["Al", 1.139, 0.999, 18.842], ["Al", 3.661, 1.932, 19.79]]}}, "notes_on_the_results": {"doubts": ["Its disturbed atoms lie in separate layers, or spread over more than 9 Å, so it may include a fault beside the named boundary, and its values are those of the whole."]}, "run_times": ["r²SCAN relaxation between two leads, in our DFT code (130 atoms): 9 s on one H200.", "r²SCAN transmission in our DFT code (194 atoms): 316 s on one H200.", "PBEsol transmission in our DFT code (194 atoms): 210 s on one H200.", "LAK transmission in our DFT code (194 atoms): 463 s on one H200."]}